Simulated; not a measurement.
{"formula": "ScAu2Zn2", "space_group": "P2_1/m", "property": "Bader charges", "method": {"name": "r²SCAN, with Bader's analysis of the density", "program": "our DFT code", "known_error": "In our tests on over 100 crystals, our DFT code's and VASP's mean charges of an element differed by 0.01 e in the median, and by about 0.3 e at most, in perchlorates, where our DFT code's match a calculation with all the electrons."}, "notes": ["Sites are numbered by element in the order of the structure's list, and are given only where an element's atoms differ by 0.05 e or more.", "A Bader charge is not an oxidation state: in a salt it's usually smaller, and in an alloy it also counts how the atoms share the space.", "Our own script averages the atoms' charges, and gives any maximum of the density on a bond between two like atoms of a non-metal or metalloid to those atoms.", "Electrons between the atoms, as in an electride, count as an atom's unless the density has a maximum there.", "The values leave out spin–orbit coupling."], "values": {"mean_charges_e": {"Sc": 1.63, "Au": -1.03, "Zn": 0.21}, "charges_of_unlike_sites_e": {"Au1": -1.11, "Au2": -0.95, "Zn1": 0.29, "Zn2": 0.14}, "mean_basin_volumes_Å3": {"Sc": 10.4, "Au": 22.6, "Zn": 14.1}}, "structure": {"cell": {"a": 4.815, "b": 4.851, "c": 7.542, "beta": 108.32}, "sites": [["Sc", "2e", 0.1003, 0.25, 0.296], ["Au", "2e", 0.6947, 0.25, 0.4822], ["Au", "2e", 0.8924, 0.25, 0.8962], ["Zn", "2e", 0.311, 0.25, 0.7014], ["Zn", "2e", 0.481, 0.25, 0.0754]], "relaxed_in": "r²SCAN", "starting_structure": "a calculated one from the Alexandria database"}, "ground_state": {"method": "r²SCAN", "program": "our DFT code", "energy_above_hull_meV_per_atom": 48, "magnetic_order": "none"}, "run_times": {"this_property": ["Our DFT code, r²SCAN single point with Bader charges (10 atoms, 540 k-points): 20 s on 16 vCPUs (AMD EPYC)."]}}